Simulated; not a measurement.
{"formula": "CaThSi2O7", "space_group": "C2", "property": "band gap", "method": {"name": "HSE06, without phonons or spin–orbit coupling, but for the values that name the coupling", "program": "dft"}, "notes": ["The change that spin–orbit coupling makes to the gap is from HSE06 made self-consistent with it.", "Coordinates of k are in the reciprocal axes of the conventional cell."], "values": {"band_gap_eV": 6.35, "gap_type": "indirect", "valence_top_at": "zone-boundary point k = (0, 0, 0.5)", "conduction_bottom_at": "Γ", "least_direct_gap_eV": 6.39, "least_direct_gap_at": "Γ", "band_gap_with_spin_orbit_eV": 6.35, "gap_type_with_spin_orbit": "indirect, but nearly direct", "least_direct_gap_with_spin_orbit_eV": 6.37}, "structure": {"cell": {"a": 7.049, "b": 9.202, "c": 4.781, "beta": 101.44}, "sites": [["Ca", "2a", 0, 0, 0], ["Th", "2a", 0, 0.6111, 0], ["Si", "4c", 0.2144, 0.3033, 0.4159], ["O", "2b", 0, 0.3031, 0.5], ["O", "4c", 0.1279, 0.8023, 0.2861], ["O", "4c", 0.2297, 0.4491, 0.228], ["O", "4c", 0.24, 0.1581, 0.2308]], "relaxed_in": "r²SCAN", "starting_structure": "a calculated one from the Alexandria database"}, "ground_state": {"method": "r²SCAN", "program": "dft", "energy_above_hull_meV_per_atom": 46, "band_gap_eV": 5.25, "band_gap_with_spin_orbit_eV": 5.25, "magnetic_order": "none"}, "notes_on_the_results": {"on_the_method": {"known_error": "In our tests on 19 crystals other than halides to which it gave over 6 eV, HSE06 missed the measured gap, mostly an edge of absorption, by 0.65 eV on average, and was usually too narrow."}}, "run_times": {"this_property": ["HSE06 single point with band energies, 2 runs (11 atoms): 12 s (36 k-points, bands at 5 k-points) and 12 s (24 k-points, bands at 1 k-point) on 16 vCPUs (Intel Xeon).", "HSE06+SOC single point with band energies (11 atoms, 24 k-points, bands at 1 k-point): 33 s on 16 vCPUs (Intel Xeon).", "Together these used 15 vCPU-minutes."]}}